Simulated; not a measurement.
{"formula": "Mg2PdSi", "space_group": "R3m", "property": "orbital make-up of the electronic states", "method": {"name": "r²SCAN, with Löwdin's projections of the states", "program": "our DFT code", "known_error": "In our tests on 61 crystals, our DFT code and VASP agreed within 0.05 eV on a centre and 1 point on a share nine times in ten, but another choice of orbitals often changes a share by 10 to 60% of itself, and typically moves a centre by 0.1 eV, or by 0.3 for an early metal's d and 0.7 for a metal's p."}, "notes": ["Our DFT code projects the states on free atoms' orbitals, made orthogonal by Löwdin's method, and our own script averages over energy, so counts and shares are approximate.", "A shell's centre is the mean energy of the middle 80% of its filled states, over all its element's atoms, and its marks are the means around their 10% and 90% points. Its count includes its share of the bonds, so a formally empty shell has one too.", "Energies are from the Fermi level, and states are counted down to −12 eV, or −17 for Si 3p. A shell may have gaps between its marks, so its centre is a mean and needn't be a level. Weight in a distant band can pull a mark far out, and the centre too.", "Densities of states are of both spins, and are converged to about 5%, except beside narrow peaks and in dips. Those at the Fermi level are averaged over about 0.1 eV, so beside a steep edge they take in its tail."], "caution": "Some of these results are doubtful; see the notes after them.", "values": {"filled_shells": {"Pd 4d": {"electrons_per_atom": 9.5, "centre_eV": -4.0, "lower_mark_eV": -5.4, "upper_mark_eV": -2.5}, "Si 3p": {"electrons_per_atom": 3.8, "centre_eV": -3.3, "lower_mark_eV": -5.8, "upper_mark_eV": -0.9}}, "states_at_the_fermi_level_per_eV_per_atom": 0.26, "mean_states_per_eV_per_atom_in_ranges_from_the_fermi_level": {"−1.5 to 0 eV": 0.31, "−0.3 to 0 eV": 0.27, "0 to 0.3 eV": 0.26, "0 to 1.5 eV": 0.27}, "shares_at_the_fermi_level_percent": {"Si 3p": 35, "Pd 4d": 14, "the rest": 51}, "states_at_the_fermi_level_per_eV_per_atom_of_its_element": {"Pd 4d": 0.15, "Si 3p": 0.36}}, "structure": {"cell": {"a": 4.279, "c": 13.334}, "sites": [["Mg", "3a", 0, 0, 0], ["Mg", "3a", 0, 0, 0.2125], ["Pd", "3a", 0, 0, 0.4238], ["Si", "3a", 0, 0, 0.7812]], "relaxed_in": "r²SCAN", "starting_structure": "a calculated one from the Alexandria database"}, "ground_state": {"method": "r²SCAN", "program": "our DFT code", "energy_above_hull_meV_per_atom": 51, "magnetic_order": "none"}, "notes_on_the_results": {"notes": ["Within 1.5 eV of the Fermi level the density of states, per eV and atom and averaged over about 0.1 eV, is highest (0.47) at −1.45 eV. Within 1.5 eV of the Fermi level it is lowest (0.15) at the upper end of that range.", "The rest of the states lies in shells that aren't named, such as most elements' outer s, or in no orbital, as between the atoms. At the Fermi level it is so large that the named shells are a poor description. Most metals' empty p shells aren't projected on, so their neighbours' counts and shares take in part of that weight.", "The remaining notes are on the crystal's structure and ground state.", "Another structure of this formula, one built by analogy with a form of Mg₂PtSi, in space group P6_3/mmc, lies 12 meV per atom below the crystal."]}, "run_times": {"this_property": ["Our DFT code, r²SCAN single point with density of states (4 atoms, 10×10×10 k-mesh, 18×18×18 k-mesh for the density of states): 70 s on 4 vCPUs (Intel Xeon)."]}}